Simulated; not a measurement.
{"formula": "Rb3VO(CO3)(O2)2", "space_group": "Cm", "property": "infrared spectrum", "method": {"name": "r²SCAN, from the harmonic vibrations at Γ and the Born charges", "program": "dft", "known_error": "In our tests of r²SCAN on 200 measured infrared and Raman lines of 41 crystals, half of the frequencies were within 1.6% and nine in ten within 7%, soft ones worst, but no intensity was compared with a measurement."}, "notes": ["By symmetry, the optical modes are 21A′ + 15A″, seen in both Raman and infrared spectra.", "Only a few kinds of bond are examined in naming a mode's motion, so it may also stretch others.", "The lines are at their harmonic, transverse frequencies. Stability away from Γ wasn't calculated. Intensities are areas, averaged over directions and for a mole of the formula as it's written. A relative one has the largest as 100. Brackets give the direction of the field that is absorbed. Only the main shares of the kinetic energy are given.", "The remaining notes are on the crystal's structure and ground state.", "In a chromate or an alkali metal's vanadate, the gap in r²SCAN can be too wide, as four were by 15 to 23% in our tests."], "structure": {"cell": {"a": 9.122, "b": 9.632, "c": 5.845, "beta": 122.93}, "sites": [["Rb", "2a", 0, 0, 0], ["Rb", "4b", 0.0328, 0.282, 0.5473], ["V", "2a", 0.4025, 0, 0.9114], ["C", "2a", 0.7346, 0, 0.252], ["O", "2a", 0.2982, 0, 0.581], ["O", "2a", 0.6387, 0, 0.3513], ["O", "2a", 0.6465, 0, 0.9827], ["O", "2a", 0.8986, 0, 0.3937], ["O", "4b", 0.2925, 0.1334, -0.0013], ["O", "4b", 0.4251, 0.199, 0.9722]], "relaxed_in": "r²SCAN", "starting_structure": "a calculated one from the Open Quantum Materials Database"}, "values": {"infrared_active_lines": 36, "strongest_line_cm-1": 1575, "its_intensity_km_per_mol": 1504, "total_intensity_km_per_mol": 4627, "highest_polar_longitudinal_frequency_cm-1": 1619, "lines": [{"frequency_cm-1": 57, "symmetry": "A″ (∥ b)", "relative_intensity": 0, "raman_active": true, "kinetic_energy": "Rb 71%, O 26%"}, {"frequency_cm-1": 61, "symmetry": "A′ (⊥ b)", "relative_intensity": 0, "raman_active": true, "kinetic_energy": "Rb 82%"}, {"frequency_cm-1": 74, "symmetry": "A″ (∥ b)", "relative_intensity": 0, "raman_active": true, "kinetic_energy": "Rb 85%"}, {"frequency_cm-1": 74, "symmetry": "A′ (⊥ b)", "relative_intensity": 3, "raman_active": true, "kinetic_energy": "Rb 79%, O 15%"}, {"frequency_cm-1": 80, "symmetry": "A′ (⊥ b)", "relative_intensity": 4, "raman_active": true, "kinetic_energy": "Rb 56%, O 32%"}, {"frequency_cm-1": 87, "symmetry": "A″ (∥ b)", "relative_intensity": 2, "raman_active": true, "kinetic_energy": "Rb 78%, O 16%"}, {"frequency_cm-1": 94, "symmetry": "A′ (⊥ b)", "relative_intensity": 0, "raman_active": true, "kinetic_energy": "Rb 93%"}, {"frequency_cm-1": 105, "symmetry": "A″ (∥ b)", "relative_intensity": 0, "raman_active": true, "kinetic_energy": "O 72%, Rb 24%"}, {"frequency_cm-1": 118, "symmetry": "A″ (∥ b)", "relative_intensity": 1, "raman_active": true, "kinetic_energy": "Rb 52%, O 46%"}, {"frequency_cm-1": 126, "symmetry": "A′ (⊥ b)", "relative_intensity": 9, "raman_active": true, "kinetic_energy": "Rb 44%, O 41%"}, {"frequency_cm-1": 140, "symmetry": "A′ (⊥ b)", "relative_intensity": 2, "raman_active": true, "kinetic_energy": "O 69%, Rb 20%"}, {"frequency_cm-1": 140, "symmetry": "A″ (∥ b)", "relative_intensity": 3, "raman_active": true, "kinetic_energy": "O 70%, Rb 24%"}, {"frequency_cm-1": 160, "symmetry": "A″ (∥ b)", "relative_intensity": 3, "raman_active": true, "kinetic_energy": "O 83%"}, {"frequency_cm-1": 182, "symmetry": "A′ (⊥ b)", "relative_intensity": 1, "raman_active": true, "kinetic_energy": "O 70%, V 23%"}, {"frequency_cm-1": 204, "symmetry": "A′ (⊥ b)", "relative_intensity": 0, "raman_active": true, "kinetic_energy": "O 93%"}, {"frequency_cm-1": 222, "symmetry": "A″ (∥ b)", "relative_intensity": 0, "raman_active": true, "kinetic_energy": "O 98%", "motion": "turns CO₃ groups"}, {"frequency_cm-1": 259, "symmetry": "A′ (⊥ b)", "relative_intensity": 0, "raman_active": true, "kinetic_energy": "O 93%"}, {"frequency_cm-1": 293, "symmetry": "A″ (∥ b)", "relative_intensity": 0, "raman_active": true, "kinetic_energy": "O 94%"}, {"frequency_cm-1": 301, "symmetry": "A′ (⊥ b)", "relative_intensity": 2, "raman_active": true, "kinetic_energy": "O 81%, V 18%"}, {"frequency_cm-1": 302, "symmetry": "A″ (∥ b)", "relative_intensity": 0, "raman_active": true, "kinetic_energy": "O 94%", "motion": "turns O₂ groups"}, {"frequency_cm-1": 325, "symmetry": "A′ (⊥ b)", "relative_intensity": 0, "raman_active": true, "kinetic_energy": "O 90%"}, {"frequency_cm-1": 334, "symmetry": "A″ (∥ b)", "relative_intensity": 0, "raman_active": true, "kinetic_energy": "O 92%"}, {"frequency_cm-1": 380, "symmetry": "A′ (⊥ b)", "relative_intensity": 6, "raman_active": true, "kinetic_energy": "O 71%, V 27%"}, {"frequency_cm-1": 441, "symmetry": "A″ (∥ b)", "relative_intensity": 4, "raman_active": true, "kinetic_energy": "O 94%", "motion": "turns O₂ groups"}, {"frequency_cm-1": 492, "symmetry": "A′ (⊥ b)", "relative_intensity": 1, "raman_active": true, "kinetic_energy": "O 90%", "motion": "shifts O₂ groups"}, {"frequency_cm-1": 605, "symmetry": "A″ (∥ b)", "relative_intensity": 22, "raman_active": true, "kinetic_energy": "O 54%, V 46%", "motion": "stretches V–O"}, {"frequency_cm-1": 641, "symmetry": "A′ (⊥ b)", "relative_intensity": 12, "raman_active": true, "kinetic_energy": "O 64%, V 35%", "motion": "stretches V–O"}, {"frequency_cm-1": 686, "symmetry": "A′ (⊥ b)", "relative_intensity": 2, "raman_active": true, "kinetic_energy": "O 92%", "motion": "bends CO₃ groups"}, {"frequency_cm-1": 732, "symmetry": "A′ (⊥ b)", "relative_intensity": 7, "raman_active": true, "kinetic_energy": "O 92%", "motion": "bends CO₃ groups"}, {"frequency_cm-1": 844, "symmetry": "A″ (∥ b)", "relative_intensity": 2, "raman_active": true, "kinetic_energy": "C 78%, O 22%", "motion": "bends CO₃ groups"}, {"frequency_cm-1": 933, "symmetry": "A′ (⊥ b)", "relative_intensity": 35, "raman_active": true, "kinetic_energy": "O 78%, V 22%", "motion": "stretches V–O"}, {"frequency_cm-1": 938, "symmetry": "A″ (∥ b)", "relative_intensity": 17, "raman_active": true, "kinetic_energy": "O 98%", "motion": "stretches O–O"}, {"frequency_cm-1": 963, "symmetry": "A′ (⊥ b)", "relative_intensity": 7, "raman_active": true, "kinetic_energy": "O 97%", "motion": "stretches O–O"}, {"frequency_cm-1": 1059, "symmetry": "A′ (⊥ b)", "relative_intensity": 4, "raman_active": true, "kinetic_energy": "O 96%", "motion": "stretches C–O symmetrically"}, {"frequency_cm-1": 1351, "symmetry": "A′ (⊥ b)", "relative_intensity": 52, "raman_active": true, "kinetic_energy": "C 69%, O 31%", "motion": "stretches C–O antisymmetrically"}, {"frequency_cm-1": 1575, "symmetry": "A′ (⊥ b)", "relative_intensity": 100, "raman_active": true, "kinetic_energy": "C 72%, O 28%", "motion": "stretches C–O antisymmetrically"}]}, "ground_state": {"method": "r²SCAN", "program": "dft", "energy_above_hull_meV_per_atom": 51, "magnetic_order": "none"}, "notes_on_the_results": {"notes": ["The Born charges, as means over directions and each element's atoms, are 1.30 for Rb, 2.91 for V, 1.95 for C and −1.09 for O. A line's dipole needn't follow from the mean Born charges, since their principal values run from 2.28 to 3.34 for V, from 0.22 to 3.57 for C and from −2.65 to −0.25 for O."]}, "run_times": {"this_property": ["r²SCAN DFPT Γ-point phonons, permittivity and Born charges with their ground state (13 atoms, 75 k-points, further k-points of its own for the field's response): 34 s on 16 vCPUs (AMD EPYC)."]}}